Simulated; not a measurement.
{"formula": "Zr4NiP", "space_group": "P4/mcc", "property": "pair of antisites", "of": {"defect": "Ni and Zr on each other's sites", "charge": 0}, "method": {"name": "r²SCAN supercell, relaxed in a fixed cell", "program": "dft", "known_error": "It wasn't checked against measurement; in our tests larger cells changed it by up to 0.52 eV, and may change it by more where the two atoms aren't neighbours or leave their sites."}, "notes": ["Two nearby atoms of unlike elements, from among Ni and Zr, were exchanged in a supercell of 48 atoms that repeats every 10.6 Å, and all atoms were relaxed in the fixed cell."], "structure": {"cell": {"a": 6.45, "c": 5.35}, "sites": [["Zr", "8m", 0.1589, 0.3384, 0], ["Ni", "2a", 0, 0, 0.25], ["P", "2c", 0.5, 0.5, 0.25]], "relaxed_in": "r²SCAN", "starting_structure": "a calculated one from the Materials Project"}, "values": {"energy_to_exchange_two_nearby_atoms_eV": 2.51}, "ground_state": {"method": "r²SCAN", "program": "dft", "energy_above_hull_meV_per_atom": 84, "magnetic_order": "none"}, "notes_on_the_results": {"notes": ["The pair is Ni–Zr (2.76 Å), whose exchange takes 2.51 eV.", "The mean distance to the atoms that were nearest to each site goes from 2.74 to 3.00 Å with Zr on Ni's site (3 Ni and 7 Zr, which end at 2.43 to 3.49 Å) and from 2.80 to 2.71 Å with Ni on Zr's site (2 Zr, 1 Ni and 2 P, which end at 2.25 to 3.63 Å). Those atoms are each site's nearest before the swap, and needn't be so afterwards. The distances that shorten by 0.4 Å or more, to under 3.6 Å, are 1 Ni–Zr from 3.44 to 2.77 Å, 2 Ni–P from 2.78 to 2.25 Å and 1 Zr–Zr from 4.59 to 3.54 Å. In all, 1 Ni and 1 Zr move by 0.8 to 1.0 Å.", "A learned potential (PET-OMat) gave DFT its first guess, and found no other low minimum by pushing the atoms around this pair, leaving aside any in which it goes back."]}, "run_times": {"this_property": ["The learned potential PET-OMat, relaxations of a supercell with an antisite pair (48 atoms, 1 defect position): 30 s on 16 vCPUs (AMD EPYC).", "r²SCAN relaxation in a fixed cell, 2 runs (48 atoms, 3×3×3 k-mesh): 64 s (4 steps) and 79 s (5 steps) on 16 vCPUs (AMD EPYC).", "r²SCAN single point, 4 runs: from 14 s (12 atoms, 768 k-points) to 4.1 min (48 atoms, 192 k-points) on 16 vCPUs (AMD EPYC), summing to 9.0 min.", "r²SCAN single point (12 atoms, 108 k-points): 9 s on 4 vCPUs (AMD EPYC).", "Together these used 3.2 vCPU-hours.", "Its runs, timed or not, include those on the perfect crystal."]}}